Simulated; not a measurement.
{"formula": "K3PaU2O9", "space_group": "P-3m1", "property": "refractive index and optical absorption", "method": {"name": "r²SCAN by independent particles, moved to HSE06's gap, without excitons, local fields, phonons or spin–orbit coupling", "program": "dft", "known_error": "We have no test on magnets, and in our tests on 54 other crystals with direct gaps over 1.2 eV, it missed the refractive index measured below the gap by 3% on average."}, "notes": ["Spin–orbit coupling, which is left out, splits a partly filled f shell, and may change the gap and this spectrum markedly.", "The onsets share the error of HSE06's gap. We have no test on such magnets, and in our tests on four magnetic dioxides of actinides HSE06 missed the measured gap by 0.3 eV on average.", "The remaining notes are on the crystal's structure and ground state.", "Few compounds of Pa have been made, so a missing competing phase is likelier than usual.", "A partly filled 5f shell has several states in r²SCAN, and a calculation can end in one that is up to 0.1 eV per atom above the lowest, with another gap and another ranking of the magnetic orders.", "The ground state's moments on uranium are the spins alone, without the orbital moments that spin–orbit coupling brings. The real moments on uranium, and their order, may be quite different, or they may vanish.", "r²SCAN puts the filled 5f levels of uranium too high and the empty ones too low, so the real gap may be much wider than r²SCAN's, as it was by 1.5 to 2 eV in our tests of three dioxides.", "With spin–orbit coupling a gap in r²SCAN is usually too narrow, so it needn't be nearer the real one than the gap without.", "r²SCAN can choose the wrong magnetic order, or give one to a crystal that really has none."], "values": {"refractive_index_at_long_wavelengths": 1.93, "electronic_permittivity": 3.72, "refractive_index_at_589_nm": 1.96, "birefringence_at_long_wavelengths": 0.0, "birefringence_at_589_nm": 0.0, "abbe_number": 38, "onset_of_direct_absorption_at_1_per_μm_eV": 5.93, "onset_above_band_gap_eV": 2.03, "onset_of_direct_absorption_at_10_per_μm_eV": 5.98, "direct_absorption_at_589_nm_per_μm": 0, "efficiency_of_an_ideal_solar_cell_0.5_μm_thick_by_direct_absorption_percent": 0.0}, "structure": {"cell": {"a": 6.111, "c": 7.485}, "sites": [["K", "1a", 0, 0, 0], ["K", "2d", "1/3", "2/3", 0.3314], ["Pa", "1b", 0, 0, 0.5], ["U", "2d", "1/3", "2/3", 0.8346], ["O", "3e", 0.5, 0, 0], ["O", "6i", 0.1676, 0.8324, 0.6681]], "relaxed_in": "r²SCAN", "starting_structure": "a calculated one from the Alexandria database"}, "ground_state": {"method": "r²SCAN", "program": "dft", "energy_above_hull_meV_per_atom": 0, "magnetic_order": "antiferromagnetic"}, "notes_on_the_results": {"notes": ["Every transition is moved up by 2.12 eV, which makes the least direct gap 3.92 eV, as in HSE06. That is also its band gap, to within 0.02 eV.", "The transition across r²SCAN's least direct gap, at A, is forbidden or nearly so: its Kane energy 2|p|²/m is under 0.01 eV. The first transition at that point whose mean Kane energy is 1 eV or more lies 2.06 eV higher.", "Direct absorption that is under 1 per μm, but can still matter in a thick piece, begins at the least direct gap of 3.92 eV.", "The polarisations' onsets lie close together: their spread, from where one reaches 1 per μm to where all do, is 0.01 eV.", "Up to 11 eV, the mean ε₂, smoothed by 0.1 eV, has peaks of 4.2 at 6.5 eV, 7.7 at 8.3 eV and 4.3 at 9.8 eV.", "The shift exceeds the gap that it corrects, so the strength of the absorption near the edge is uncertain. Where that absorption is strong, the index is uncertain too, even at long wavelengths. In a magnet one shift for all transitions is crude, and those within an ion's own shell, which colour many such crystals, are missing. With Pa and uranium, spin–orbit coupling could lower the edge by anything from almost nothing to about 1.2 eV, and no value from this spectrum is corrected for that. If p, d or f levels of Pa and uranium form a band edge, spin–orbit coupling mixes them, which can brighten a weak or forbidden transition, though not one that parity forbids. r²SCAN misplaces the f levels of Pa and uranium, so the transitions from or to them are unreliable."]}, "run_times": {"this_property": ["HSE06 single point with band energies, 2 runs (15 atoms, 36 k-points, bands at 3 k-points, spin-polarised): 1.9 to 2.9 min each on 16 vCPUs (Intel Xeon).", "PBEsol+U single point, 2 runs (15 atoms, 18 k-points, spin-polarised): 24 s each on 4 vCPUs (Intel Xeon).", "PBEsol+U search for the lowest filling of the orbitals (15 atoms, 18 k-points, spin-polarised, light settings): 47 s on 4 vCPUs (Intel Xeon).", "r²SCAN single point with independent-particle optics, 2 runs (15 atoms, 144 k-points, spin-polarised): 2.3 min (1 k-point for the optics, 59 empty bands) and 76 min (86 empty bands, k·p interpolation between the k-points) on 4 vCPUs (Intel Xeon).", "Together these used 6.6 vCPU-hours."]}}